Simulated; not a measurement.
{"formula": "Ca2MgZn3Si4", "space_group": "P-4m2", "property": "orbital make-up of the electronic states", "method": {"name": "r²SCAN, with Löwdin's projections of the states", "program": "our DFT code", "known_error": "In our tests on 61 crystals, our DFT code and VASP agreed within 0.05 eV on a centre and 1 point on a share nine times in ten, but another choice of orbitals often changes a share by 10 to 60% of itself, and typically moves a centre by 0.1 eV, or by 0.3 for an early metal's d and 0.7 for a metal's p."}, "notes": ["Our DFT code projects the states on free atoms' orbitals, made orthogonal by Löwdin's method, and our own script averages over energy, so counts and shares are approximate.", "A shell's centre is the mean energy of the middle 80% of its filled states, over all its element's atoms, and its marks are the means around their 10% and 90% points. Its count includes its share of the bonds, so a formally empty shell has one too.", "In our tests against measurement (in arXiv:1505.05245 and arXiv:2007.11150), r²SCAN put the d states of Zn and Cd 1.6 to 3.2 eV too high.", "Energies are from the Fermi level, and states are counted down to −17 eV. A shell may have gaps between its marks, so its centre is a mean and needn't be a level. Weight in a distant band can pull a mark far out, and the centre too.", "Densities of states are of both spins, and are converged to about 5%, except beside narrow peaks and in dips. Those at the Fermi level are averaged over about 0.1 eV, so beside a steep edge they take in its tail.", "The rest of the states lies in shells that aren't named, such as most elements' outer s, or in no orbital, as between the atoms. Most metals' empty p shells aren't projected on, so their neighbours' counts and shares take in part of that weight.", "The empty d shell of Ca is projected on for the shares, and not for the counts.", "The d shell of Ca is wide enough to take in part of the neighbours' states, so its weight at the Fermi level can be too high."], "structure": {"cell": {"a": 4.188, "c": 10.66}, "sites": [["Ca", "2g", 0, 0.5, 0.2575], ["Mg", "1a", 0, 0, 0], ["Zn", "1b", 0.5, 0.5, 0], ["Zn", "2g", 0, 0.5, 0.6319], ["Si", "1c", 0.5, 0.5, 0.5], ["Si", "1d", 0, 0, 0.5], ["Si", "2g", 0, 0.5, 0.8552]], "relaxed_in": "r²SCAN", "starting_structure": "a calculated one from the Alexandria database"}, "values": {"filled_shells": {"Zn 3d": {"electrons_per_atom": 9.9, "centre_eV": -8.0, "lower_mark_eV": -8.5, "upper_mark_eV": -7.5}, "Si 3p": {"electrons_per_atom": 3.9, "centre_eV": -3.06, "lower_mark_eV": -7.0, "upper_mark_eV": -0.9}}, "states_at_the_fermi_level_per_eV_per_atom": 0.19, "mean_states_per_eV_per_atom_in_ranges_from_the_fermi_level": {"−1.5 to 0 eV": 0.28, "−0.3 to 0 eV": 0.14, "0 to 0.3 eV": 0.16, "0 to 1.5 eV": 0.29}, "shares_at_the_fermi_level_percent": {"Si 3p": 67, "Ca 3d": 13, "Zn 3d": 2, "the rest": 17}, "states_at_the_fermi_level_per_eV_per_atom_of_its_element": {"Ca 3d": 0.13, "Zn 3d": 0.014, "Si 3p": 0.32}}, "ground_state": {"method": "r²SCAN", "program": "our DFT code", "energy_above_hull_meV_per_atom": 64, "magnetic_order": "none"}, "notes_on_the_results": {"notes": ["Within 1.5 eV of the Fermi level the density of states, per eV and atom and averaged over about 0.1 eV, is highest (0.51) at +1.30 eV. Within 1.5 eV of the Fermi level it is lowest (0.13) at −0.20 eV."]}, "run_times": {"this_property": ["Our DFT code, r²SCAN single point with density of states, 2 runs (10 atoms, 324 k-points, 1,792-point k-mesh for the density of states): 19 to 24 s each on 16 vCPUs (AMD EPYC).", "Of these, the runs added for the analysis of the shells (methods run: r²SCAN) used 6.4 vCPU-minutes.", "Of these, the runs added for the analysis of the Fermi level (methods run: r²SCAN) used 5.1 vCPU-minutes.", "A calculation may also rest on runs that weren't added for it."]}}